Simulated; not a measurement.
{"formula": "CaSn(PO4)2", "space_group": "C2/c", "property": "large polarons", "method": {"name": "r²SCAN, by Fröhlich's model and Feynman's solution of it, from the band masses, the Born charges and the vibrations at Γ", "program": "dft", "known_error": "In our tests on six simple semiconductors and halides, the electrons' coupling lay within 20% of the value that follows from measurements in five (listed by Devreese, arXiv:cond-mat/0004497) and was half of it in CuCl (whose measured phonon we took from memory), and holes, edges of d or f bands and compounds of Pb, Bi or Po weren't tested."}, "notes": ["Spin–orbit coupling is left out. Where an edge is made of the levels of Sn, other than s levels, it can change that carrier's mass severalfold, and the other values change with the mass.", "Masses are in electron masses, at the polar phonons' energy from each band edge, and α is the Fröhlich coupling. The model leaves out short-range forces, which can trap a carrier whatever its α.", "Here k is in the reciprocal vectors of the cell that is given.", "The remaining notes are on the crystal's structure and ground state.", "The gap in r²SCAN is typically 20 to 30% too narrow, by our tests."], "caution": "Some of these results are doubtful; see the notes after them.", "structure": {"cell": {"a": 16.221, "b": 5.248, "c": 7.98, "beta": 117.56}, "sites": [["Ca", "4e", 0, 0.6743, 0.25], ["Sn", "4c", 0.25, 0.25, 0], ["P", "8f", 0.1362, 0.2365, 0.2499], ["O", "8f", 0.0437, 0.275, 0.0801], ["O", "8f", 0.1358, 0.0199, 0.8494], ["O", "8f", 0.1515, 0.4622, 0.3896], ["O", "8f", 0.2223, 0.2283, 0.2181]], "relaxed_in": "r²SCAN", "starting_structure": "a guess, made by putting other elements into another crystal's structure, and relaxing or resizing it with learned potentials"}, "values": {"electron_frohlich_coupling": 3.17, "electron_polaron_binding_meV": 193, "electron_polaron_mass_m_e": 1.4, "hole_frohlich_coupling": 5.87, "hole_polaron_binding_meV": null, "hole_polaron_mass_m_e": null, "mean_longitudinal_polar_phonon_meV": 58}, "ground_state": {"method": "r²SCAN", "program": "dft", "energy_above_hull_meV_per_atom": 1, "magnetic_order": "none"}, "notes_on_the_results": {"notes": ["ε∞ is 2.84 and ε₀ is 8.82, and 1/ε∞ − 1/ε₀, as a mean over directions, is 0.236. The longitudinal polar modes that screen most lie between 24 and 147 meV. One mean stands for them only roughly.", "Electrons, at Γ: the conductivity mass is 0.68, and α uses ⟨√m⟩² = 0.69. Summed over the polar modes, α is 3.17, and with a mean phonon of 58 meV the length √(ħ/2mω) is 9.7 Å. The polaron is bound by 193 meV, and its mass is 1.4.", "Holes, at the zone-boundary point k = (1, 0, 0): the conductivity mass is 2.1, and α uses ⟨√m⟩² = 2.3. Summed over the polar modes, α is 5.87, and with a mean phonon of 58 meV the length √(ħ/2mω) is 5.3 Å. The polaron is bound by 381 meV, and its mass is 22. With the band's anisotropy, the coupling is taken to add to the polaron's mass as α = 6.56 would in a round band. By direction and band, the masses run from about 1.4 to 5.9 or more, so one mass stands for them only roughly. The polaron's binding and mass count as no value, since so strongly coupled a carrier may well trap itself and hop, which a large polaron's model doesn't describe."]}, "run_times": {"this_property": ["r²SCAN DFPT Γ-point phonons, permittivity and Born charges with their ground state (24 atoms, 36 k-points, further k-points of its own for the field's response): 70 s on 16 vCPUs (Intel Xeon).", "r²SCAN single point with band energies, 2 runs (24 atoms, 36 k-points, bands at 105 k-points): 10 s each on 16 vCPUs (AMD EPYC).", "Together these used 24 vCPU-minutes."]}}